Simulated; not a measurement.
{"formula": "Sr2ZnGe2OS6", "space_group": "P-42_1m", "property": "Seebeck coefficient against doping and temperature", "of": {"carriers": "electrons"}, "method": {"name": "Boltzmann equation at a constant relaxation time, on HSE06's bands with spin–orbit coupling, as our own script fitted them to its levels and r²SCAN's", "program": "The DFT code and BoltzTraP2 26.3.1", "known_error": "In our only tests with gaps over 1 eV in r²SCAN, on three oxides and TiCoSb, whose gaps reach 2.2 eV, it fell short of all 14 measured coefficients, typically by a third. Our checks add no k-points between the lines that a note describes, so a value can occasionally be off by several times what they show, above all where many bands cross near an edge, as in a supercell."}, "notes": ["Each mass is that of one parabolic band with as many electrons and the same conductivity or Seebeck coefficient.", "The values without an axis are for grains of all orientations side by side.", "While one sign of carrier conducts, the coefficient depends on how the relaxation time changes with energy, and not on its length. The second set of values has scattering in proportion to the density of states, which in doped crystals missed measurements by more, nearly always falling short, and sometimes had the wrong sign.", "Doping only moves the Fermi level in the static crystal's bands, which is crude at 10²¹ per cm³. Phonon drag and polarons are left out, and whether the crystal can be so doped or so heated isn't calculated.", "The remaining notes are on the crystal's structure and ground state.", "The gap in r²SCAN is typically 20 to 30% too narrow, by our tests."], "caution": "Some of these results are doubtful; see the notes after them.", "values": {"net_doping_per_cm3": [1e+18, 1e+19, 1e+20, 1e+21], "seebeck_coefficient_microvolt_per_K": {"300 K": [-335, -154, -62, null], "600 K": [-441, -252, -121, -48], "900 K": [-524, -331, -173, -70]}, "seebeck_coefficient_with_scattering_by_density_of_states_microvolt_per_K": {"300 K": [-287, -111, 20, null], "600 K": [-370, -178, -18, -2], "900 K": [-427, -232, -60, -4]}, "seebeck_coefficient_by_axis_microvolt_per_K": {"a": {"300 K": [-336, -155, -71, null], "600 K": [-448, -260, -135, -48], "900 K": [-538, -345, -188, -69]}, "c": {"300 K": [-333, -151, -40, null], "600 K": [-424, -232, -77, -50], "900 K": [-484, -289, -118, -73]}}, "conductivity_over_relaxation_time_1e18_per_ohm_m_s": {"300 K": [0.093, 0.91, 7.1, null], "600 K": [0.083, 0.81, 6.4, 35], "900 K": [0.069, 0.67, 5.7, 33]}, "conductivity_over_relaxation_time_by_axis_1e18_per_ohm_m_s": {"a": {"300 K": [0.095, 0.93, 7.7, null], "600 K": [0.087, 0.85, 7.3, 47], "900 K": [0.076, 0.75, 6.7, 45]}, "c": {"300 K": [0.089, 0.86, 5.9, null], "600 K": [0.075, 0.72, 4.7, 9.7], "900 K": [0.055, 0.52, 3.7, 10]}}, "fermi_level_above_the_conduction_band_bottom_eV": {"300 K": [-0.03, 0.04, 0.22, null], "600 K": [-0.13, 0.0, 0.19, 0.5], "900 K": [-0.26, -0.08, 0.14, 0.48]}, "conductivity_mass_in_electron_masses": {"300 K": [0.3, 0.31, 0.39, null], "600 K": [0.34, 0.35, 0.44, 0.81], "900 K": [0.41, 0.42, 0.5, 0.85]}, "seebeck_mass_in_electron_masses": {"300 K": [0.29, 0.29, 0.46, null], "600 K": [0.33, 0.34, 0.49, 0.81], "900 K": [0.42, 0.43, 0.54, 0.8]}, "highest_power_factor_over_relaxation_time_1e10_W_per_m_K2_s": {"300 K": 3.6, "600 K": 11, "900 K": 20}, "doping_at_that_power_factor_per_cm3": {"300 K": 2e+20, "600 K": 2e+20, "900 K": 3e+20}, "seebeck_coefficient_at_that_power_factor_microvolt_per_K": {"300 K": -55, "600 K": -93, "900 K": -117}, "with_a_coefficient_of_at_least_100_microvolt_per_K": {"highest_power_factor_over_relaxation_time_1e10_W_per_m_K2_s": {"300 K": 2.2, "600 K": 11}, "doping_at_that_power_factor_per_cm3": {"300 K": 1e+19, "600 K": 2e+20}, "seebeck_coefficient_at_that_power_factor_microvolt_per_K": {"300 K": -133, "600 K": -101}}, "gap_of_these_bands_eV": 3.59}, "structure": {"cell": {"a": 9.443, "c": 6.205}, "sites": [["Sr", "4e", 0.1584, 0.6584, 0.4998], ["Zn", "2a", 0, 0, 0], ["Ge", "4e", 0.3735, 0.8735, 0.0768], ["O", "2c", 0, 0.5, 0.8047], ["S", "4e", 0.3658, 0.8658, 0.7306], ["S", "8f", 0.0625, 0.1759, 0.7568]], "relaxed_in": "r²SCAN", "starting_structure": "a measured one from the Crystallography Open Database"}, "ground_state": {"method": "r²SCAN", "program": "dft", "energy_above_hull_meV_per_atom": 0, "magnetic_order": "none"}, "notes_on_the_results": {"notes": ["The bands are r²SCAN's, corrected by a fit to HSE06's own levels at 35 k-points. Near the edges the fit misses a point that is left out of it by about 2 meV, on average.", "The bands have a gap of 3.59 eV, against a gap of 2.87 eV in r²SCAN with spin–orbit coupling.", "Within 0.3 eV of their bottom, the conduction bands have minima at Γ (one valley) and at a point near k = (0, 0, 0.33) (2 valleys, 0.23 eV higher). Here k is in the reciprocal axes of the conventional cell. Valleys with a barrier of under 15 meV between them count as one. Where two bands cross, the interpolation can make the crossing look like a valley.", "The sums count the calculated bands' states within 1.2 eV of the band edges, with BoltzTraP2's limit on the Fermi function's argument (fd._FD_XMAX) set to 60. For the second set, our script finds the mean squared velocity at each energy in bins of 0.005 meV, on up to eight randomly shifted k-meshes.", "BoltzTraP2 interpolated the bands from 218 k-points that symmetry leaves distinct, and misses further points near the edges by about 1 meV. The crystal's lattice planes lie up to 9.4 Å apart, so each k-point near a band edge was put on a line of 12 across the zone, at right angles to those planes. As a check, the sums were repeated with lines of half as many, with other random shifts. That changes the given tables of Seebeck coefficients and conductivities by 2% or less, with a coefficient's size taken as at least 86 μV/K and at most 500.", "A null Seebeck coefficient at one doping is where the Fermi level would lie over 0.5 eV beyond the gap, which wasn't calculated.", "The highest power factor is sought among the dopings of 10¹⁷ to 10²¹ per cm³ that give the coefficient the carriers' own sign, and leave the Fermi level within 0.5 eV of the gap. At 300 and 600 K its coefficient is under 100 μV/K in size, so the carriers' own conduction of heat would leave a poor thermoelectric."]}, "run_times": {"this_property": ["r²SCAN+SOC single point with band energies, 6 runs (24 atoms, 16 k-points): from 18 s (bands at 4 k-points) to 92 s (bands at 66 k-points) on 16 vCPUs (AMD EPYC), summing to 4.2 min.", "Gaussian-process model of a hybrid's correction to the bands, 3 runs: 1 s each on 4 vCPUs (AMD EPYC), summing to 3 s.", "HSE06+SOC single point with band energies, 4 runs (24 atoms, 8 k-points, light settings): from 2.3 min (bands at 6 k-points) to 3.8 min (bands at 9 k-points) on 32 vCPUs (AMD EPYC), summing to 12 min.", "r²SCAN+SOC single point with band energies, 2 runs (24 atoms, 16 k-points, bands at 73 k-points): 2.2 to 3.1 min each on 16 vCPUs (Intel Xeon).", "BoltzTraP2, band interpolation and Boltzmann transport, 2 runs (24 atoms, 40 bands): 34 s (138 irreducible k-points) and 42 s (218 irreducible k-points) on 4 vCPUs (AMD EPYC).", "BoltzTraP2, band interpolation and search for valleys (24 atoms, 40 bands, 78 irreducible k-points): 2 s on 4 vCPUs (AMD EPYC).", "Together these used 9.2 vCPU-hours."]}}